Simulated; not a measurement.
{"material": "A free film of polar orthorhombic (Pca2₁) Hf0.5Zr0.5O2 with (001) faces, 2 layers of cations thick, with its lattice free, bare", "series": ["A free film of polar orthorhombic (Pca2₁) Hf0.5Zr0.5O2 with (001) faces, 2 layers of cations thick, bare. What changes is the strain.", "A free film of polar orthorhombic (Pca2₁) Hf0.5Zr0.5O2 with (001) faces, with its lattice free, bare. What changes is the thickness.", "A free film of a compound in the phase polar orthorhombic (Pca2₁) with (001) faces, 2 layers of cations thick, with its lattice free, bare. What changes is the compound.", "A free film of Hf0.5Zr0.5O2 with faces that come from the fluorite cube's {100}, 2 layers of cations thick, with its lattice free, bare. What changes is the phase and its face."], "method": "Plane-wave PAW DFT in VASP 6.6.1, with static nuclei and a 600 eV cutoff, on a neutral periodic film of Zr2Hf2O8 with 14 Å of vacuum and a dipole correction. It was cut from the crystal's r²SCAN+rVV10 structure (indexed on a cell of 5.249, 5.038 and 5.061 Å at 90.0°, 90.0° and 90.0°), with a face of 5.038 × 5.249 Å at 90.0°. Hf and Zr fill alternate planes, which cross the film. Energies are on a 2×2 k-mesh that is shifted off Γ. Levels are on a 2×2 one with Γ, which can miss a band's edge, and so are HSE06's energies, as differences from r²SCAN+rVV10's. One-shot HSE06 is HSE06's energy and levels on r²SCAN+rVV10's orbitals, without self-consistency. There is no vibrational energy, substrate or electrode. It began as the film that was found at that lattice with the help of the learned potential PET-MAD, whose search is in its own record, and r²SCAN+rVV10 then relaxed its atoms and its face's cell, with steps from PET-MAD. Areas are those before that, and its bonds are compared with the crystal's with that strain undone. Every atom was free, with no symmetry. The other functionals' values are single points on that structure and on its crystal's. By our own marks, a film keeps its phase if at most a twentieth of its middle layers' bonds break, as few are new, and as vectors they lie within 0.35 Å of the crystal's on average. A bond that moves by over 1.2 Å counts as broken.", "known_errors": ["r²SCAN+rVV10's bare surface energies, as means over Wulff shapes, against 17 measured on oxides, nearly all by calorimetry on powders: 28% off on average (our mark is 25%), and 7 are too large in size; the changes between them are 79% off (mark 50%), and 37 of 49 go the right way. This missed our marks. The measurements disagree too: monoclinic ZrO2 has 3.45 J/m² by its heat of solution (Radha et al., 2009), and 1.93 by that of adsorbing water (Drazin and Castro, 2015).", "r²SCAN+rVV10's shifts of the outer atoms, against 18 from diffraction on TiO2, Al2O3, MgO and ZnO: 64% off on average (our mark is 40%), and 12 are too large in size; 16 of 18 have the right sign. This missed our marks.", "The crystals' ionisation energies in HSE06, one-shot or self-consistent, against 9 from photoemission on oxides and GaN: 7% off on average (our mark is 10%), and 3 are too large in size; the changes between them are 71% off (mark 50%), and 24 of 27 go the right way. This missed our marks.", "A search with twice the effort, from another seed, found a lower form, by over 0.02 J/m², in 0 of 40 bare films that keep their phase. The largest gain was 0.00 J/m², or 0% of their mean surface energy.", "The records give the forms so found, but a film with no such start may have missed as much.", "In PBEsol, Quantum ESPRESSO's energies for each area differ from VASP's by 1.1% on average, in 82 of our bare films.", "On average over the 306 of our bare Hf0.5Zr0.5O2 films that had both, one-shot HSE06 differs from self-consistent HSE06 by 0.2% in the energy for each area, +0.05 eV (+0.6%) in the ionisation energy and +0.13 eV (+2.4%) in the gap."], "doubts": ["Some of these results are doubtful; see the notes after them."], "thickness_at_the_crystal's_density_nm": 0.51, "r²SCAN+rVV10_phase": "Of the 14 bonds that its middle has as cut, it has broken 1, and it has made 1 new. As vectors they lie 0.73 Å from the crystal's. The coordination there is 4.9. So it has left its phase, as it was cut.", "energies": {"about": "The film's energy over that of its crystal, for the area of its two faces, so it's their mean.", "excess_energy_J_per_m2": {"r²SCAN+rVV10": 1.028, "r²SCAN": 0.797, "PBEsol": 0.742, "LDA": 0.986, "one-shot HSE06": 0.637, "HSE06": 0.637, "spread_as_percent_of_the_main_value": 38}, "the_compound's_usual_phase": "monoclinic (P2₁/c)", "the_film's_energy_over_that_phase's_crystal_meV_per_cation": {"r²SCAN+rVV10": 888.0, "r²SCAN": 712.9, "PBEsol": 668.0, "LDA": 857.3, "one-shot HSE06": 592.1, "HSE06": 593.1}, "its_own_crystal's_part_of_that_meV_per_cation": {"r²SCAN+rVV10": 39.3, "r²SCAN": 55.3, "PBEsol": 55.8, "LDA": 43.9, "one-shot HSE06": 66.7, "HSE06": 67.1}}, "r²SCAN+rVV10_stress": {"principal_strains_percent": [8.21, -10.33], "energy_gained_by_freeing_the_lattice_meV_per_cation": 498.5}, "r²SCAN+rVV10_polarisation": {"the_crystal's_bound_charge_by_formal_charges": "0.91 e on each face of the cell (55 μC/cm²), positive on the bottom"}, "levels_eV": {"the_top's_vacuum_over_the_bottom's": {"r²SCAN+rVV10": 0.0, "r²SCAN": 0.0, "PBEsol": 0.0, "LDA": 0.0, "HSE06": 0.0}, "about_the_edges": "Against the vacuum beside each face. The film's own edges are its last filled and first empty levels, wherever in the film they lie.", "the_film's_own_edges": {"r²SCAN+rVV10": {"top": {"ionisation_energy": 8.66, "electron_affinity": 3.35}, "bottom": {"ionisation_energy": 8.66, "electron_affinity": 3.35}, "gap": 5.31}, "one-shot HSE06": {"top": {"ionisation_energy": 9.44, "electron_affinity": 2.85}, "bottom": {"ionisation_energy": 9.44, "electron_affinity": 2.85}, "gap": 6.58}, "HSE06": {"top": {"ionisation_energy": 9.44, "electron_affinity": 2.97}, "bottom": {"ionisation_energy": 9.44, "electron_affinity": 2.97}, "gap": 6.47}}}, "r²SCAN+rVV10_structure": {"about": "Coordinations are Hoppe's effective ones, with their weighted bond lengths. An anion's charge is Bader's, with its hydrogens'. A face's anions are those down to 1.2 Å under its outer layer of cations.", "space_group_within_0.05_A": "P2/c", "its_cut_leaves_two_like_faces": false, "the_crystal": {"coordination": 6.8, "bond_A": 2.139, "bader_charge_e": 2.67, "anions": ["4 O on 3 cations at 2.11 Å, -1.33 e", "4 O on 4 cations at 2.18 Å, -1.34 e"]}, "layers_of_cations_from_the_top": {"coordination": [4.9, 4.9], "bond_A": [2.049, 2.049], "bader_charge_e": [2.6, 2.6]}, "spacings_between_them_A": [2.402], "their_changes_from_the_crystal's_percent": [-5.1], "each_face's_anions_and_any_foreign_ones_inside": {"top": ["2 O on 2 cations at 1.95 Å, -1.22 e", "2 O on 4 cations at 2.22 Å, -1.38 e"], "bottom": ["2 O on 2 cations at 1.95 Å, -1.22 e", "2 O on 4 cations at 2.22 Å, -1.38 e"]}, "cell_A": [[5.087, 0.456, 0.0], [0.473, 5.086, 0.0], [0.0, 0.0, 18.5]], "fractional_positions": {"O": "0.9354 0.7680 0.6229; 0.4440 0.2659 0.6229; 0.9424 0.2636 0.5259; 0.4369 0.7698 0.5259; 0.9368 0.7698 0.4741; 0.4424 0.2636 0.4741; 0.9439 0.2658 0.3772; 0.4352 0.7678 0.3771", "Zr": "0.1894 0.5168 0.5666; 0.6894 0.5168 0.4334", "Hf": "0.6896 0.0168 0.5632; 0.1895 0.0168 0.4368"}}, "notes_on_the_results": {"doubts": ["This film has left the phase that it was cut from, so its values are those of what it became, and its energy for each area isn't that phase's surface energy. ", "It had left that phase before its lattice was freed."]}, "run_times": ["a crystal's r²SCAN+rVV10 relaxation in VASP, with steps from PET-MAD, 6 runs (12 to 24 atoms): 219 to 776 s each on 16 vCPUs (AMD EPYC, Intel Xeon).", "a search of the faces with the learned potential PET-MAD, 2 runs (12 atoms): 113 to 213 s each on 16 vCPUs (AMD EPYC, Intel Xeon).", "a film's r²SCAN+rVV10 relaxation in VASP, with steps from PET-MAD, 6 runs (12 atoms): 178 to 1,213 s each on 8 vCPUs (AMD EPYC, Intel Xeon).", "relaxations with the learned potential PET-MAD (12 atoms): 26 s on 8 vCPUs (AMD EPYC).", "a film's single points in VASP, in r²SCAN+rVV10, r²SCAN, PBEsol and the LDA, with Bader's charges by critic2 (12 atoms): 203 s on 8 vCPUs (AMD EPYC).", "a film's one-shot HSE06 single point in VASP, after one in r²SCAN+rVV10 (12 atoms): 99 s on 16 vCPUs (AMD EPYC).", "a film's HSE06 single point in VASP, after one in r²SCAN+rVV10 (12 atoms): 358 s on 16 vCPUs (Intel Xeon).", "a crystal's single points in VASP, in r²SCAN+rVV10, r²SCAN, PBEsol and the LDA, with Bader's charges by critic2 (12 atoms): 192 s on 8 vCPUs (AMD EPYC).", "a crystal's one-shot HSE06 single point in VASP, after one in r²SCAN+rVV10, 3 runs (12 atoms): 125 to 210 s each on 8 vCPUs (AMD EPYC).", "a crystal's HSE06 single point in VASP, after one in r²SCAN+rVV10 (12 atoms): 576 s on 16 vCPUs (Intel Xeon).", "a crystal's single points in VASP, in r²SCAN+rVV10, r²SCAN, PBEsol and the LDA, with Bader's charges by critic2, 2 runs (12 atoms): 215 to 322 s each on 16 vCPUs (AMD EPYC).", "a crystal's HSE06 single point in VASP, after one in r²SCAN+rVV10, 2 runs (12 atoms): 929 to 1,308 s each on 32 vCPUs (AMD EPYC)."]}